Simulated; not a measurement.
{"formula": "C12H12Ag2N8Zn", "space_group": "P-42_1c", "property": "lattice thermal conductivity", "of": {"temperature_K": 300}, "method": {"name": "the phonons' Boltzmann equation with three-phonon, four-phonon and isotope scattering, and wave-like tunnelling between branches, on forces from r²SCAN+rVV10", "program": "The DFT code, phono3py 4.13 and FourPhonon 1.3, with our own scripts for the force constants", "known_error": "In our tests near 300 K, some in PBEsol, crystals that were too anharmonic for this method or had imaginary modes came out at 0.3 to 4 times the measured value."}, "notes": ["An element's sites are numbered in the order in which the structure lists them.", "Wavevectors q are in the reciprocal axes of the conventional cell.", "The remaining notes are on the crystal's structure and ground state.", "The gap in r²SCAN+rVV10 is typically 20 to 30% too narrow, by our tests."], "caution": "Some of these results are doubtful; see the notes after them.", "values": {"conductivity_W_per_m_K": null}, "structure": {"cell": {"a": 11.285, "c": 5.966}, "sites": [["Ag", "4d", 0, 0.5, 0.1448], ["Zn", "2a", 0, 0, 0], ["C", "8e", 0.0163, 0.245, 0.8123], ["C", "8e", 0.1258, 0.8533, 0.656], ["C", "8e", 0.1218, 0.7427, 0.5613], ["N", "8e", -0.0381, 0.1397, 0.8149], ["N", "8e", 0.0311, 0.6807, 0.6614], ["H", "8e", 0.0724, 0.183, 0.3795], ["H", "8e", 0.091, 0.267, 0.9178], ["H", "8e", 0.1757, 0.7045, 0.4308]], "relaxed_in": "r²SCAN+rVV10", "starting_structure": "a measured one from the Crystallography Open Database"}, "ground_state": {"method": "r²SCAN+rVV10", "program": "dft", "energy_above_hull_meV_per_atom": 181, "magnetic_order": "none"}, "notes_on_the_results": {"notes": ["The conductivity isn't settled, since the calculation gives its phonons a mean width of 10.8% of their frequencies, which is too wide for the method, whose limit is 8%. That width may be the method's error, since the crystal has stiff bonds, with phonons up to 3261 cm⁻¹, and where such bonds swing, as in a molecular ion, this method can overstate four-phonon scattering. Without four-phonon scattering, whose calculated rates are unsure once they are so high, the mean width would be 2.0%. The fitted force constants give no imaginary phonon.", "The solution itself came to 1.26 W/(m K), as a mean over directions. That and the figures below may be far off, and count as no values. In our tests, crystals that were too anharmonic mostly came out at 0.4 to 0.9 times their measured conductivities, but CuI at 4 times. The force constants were fitted to the forces in 36 randomly displaced supercells, with Born charges found by perturbation theory with r²SCAN.", "By direction, the solution came to 1.30 W/(m K) in the plane of a and b, and 1.17 along c.", "The heat capacity is 1.55 MJ/(m³ K). In displacements as large as classical thermal motion's, the cubic forces are 11% of the harmonic ones. The strongest bonds set that figure, which says little of a loosely held atom. Over all the modes, most of which carry little heat, the phonons' widths are on average 10.8% of their frequencies, and would be 2.0% without four-phonon scattering. Four-phonon collisions make 37% of the scattering of those that carry the heat.", "Half of the heat is carried by phonons below 34 cm⁻¹, and nine tenths below 114, in a spectrum that reaches 3261 and whose widest gap runs from 1511 to 3216. Half is carried by free paths of over 7.0 nm, in modes that hold 1.1% of the heat capacity. Half is carried by phonons that are faster than 1.5 km/s, and half by those that live longer than 4.7 ps. These medians follow whichever modes still carry the heat, so more scattering can raise them.", "By frequency, in steps of 25 cm⁻¹ from zero, the shares of the heat are 27, 41, 11, 9, 3, 1, 1, 1 and 2%, with 4% above 225. By branch, counted from the lowest at each wavevector, the first 6 carry 27, 28, 8, 1, 3 and 1%, and the other 204 together 31%.", "These are the 8 modes with the largest shares of the heat on this mesh of 45 wavevectors, each with its number of equivalent wavevectors, its frequency, speed and lifetime, and their joint share: branch 2 at q = (1/3, 0, 0), ×4, 21 cm⁻¹, 2.0 km/s, 8.8 ps, 10.2%; branch 2 at q = (1/3, 0, 1/5), ×8, 28 cm⁻¹, 1.5 km/s, 6.4 ps, 7.4%; branch 1 at q = (1/3, 0, 0), ×4, 18 cm⁻¹, 1.6 km/s, 9.4 ps, 7.0%; branch 1 at q = (1/3, 0, 1/5), ×8, 27 cm⁻¹, 1.3 km/s, 7.2 ps, 6.3%; branch 1 at q = (0, 0, 1/5), ×2, 23 cm⁻¹, 1.8 km/s, 9.8 ps, 5.0%; branch 2 at q = (0, 0, 1/5), ×2, 23 cm⁻¹, 1.8 km/s, 9.8 ps, 5.0%; branch 3 at q = (0, 0, 1/5), ×2, 37 cm⁻¹, 3.0 km/s, 3.5 ps, 4.7%; branch 1 at q = (1/3, 1/3, 1/5), ×8, 32 cm⁻¹, 1.6 km/s, 3.9 ps, 4.5%. The modes nearest Γ also stand for the longer waves that the mesh misses, so their shares, and those of the lowest frequencies, depend on the mesh. The four-phonon rates are sampled at random, so the lifetime and share of a mode that is scattered mostly that way can be far off.", "It would be 20% higher without four-phonon scattering, 1% higher with one isotope of each element, and the same by relaxation times. Tunnelling between modes gives 74% of it, or 0.93 W/(m K), which is left out of the shares of the heat above. Our own correction for the longest sound waves, which phono3py's mesh samples poorly, gives 6% of the conductivity. In grains of 100 nm, whose walls scatter every phonon, it is 1.23 W/(m K), or 98% as much. That includes 0.93 W/(m K) of tunnelling, which was calculated again with the walls' scattering added to the modes' widths. Of the heat in those grains, tunnelling aside, half is carried below 37 cm⁻¹ and nine tenths below 126, and the lowest three branches carry 60%. With tunnelling, the conductivity within such a grain is 1.28 W/(m K) along a, 1.28 along b and 1.12 along c. Tunnelling isn't calculated again for the mean values without four-phonon scattering and with one isotope of each element, but is held at 0.93 W/(m K).", "By the fitted force constants, the lowest optical mode at Γ is 37 cm⁻¹, moving the atoms mostly perpendicular to c, with 50% of its kinetic energy on Ag, 18% on C, 15% on Zn and 15% on N; and the lowest mode of the waves that double the cell, at X, is 25 cm⁻¹, moving the atoms mostly perpendicular to c, with 39% of its kinetic energy on Ag, 25% on C, 19% on N (10% on N1) and 14% on Zn. Under 40 cm⁻¹ the fit can be off by tens of cm⁻¹, and can hide a weak instability. A mode can be low because its atoms are heavy, so these shares needn't show which atom is held most loosely.", "At 300 K its phonons are strongly damped. Heat then also shifts their frequencies, which is left out, and can change the value by a third or more. The widths and the four-phonon share may be too high, and the conductivity too low, since the crystal has stiff bonds, with phonons up to 3261 cm⁻¹, and where such bonds swing, as in a molecular ion, this method can overstate four-phonon scattering. Hydrogen's zero-point motion is large, and its effect on the force constants is left out. In our test, r²SCAN gave LiH 1.5 times its measured conductivity, and NaH 3 times a pressed pellet's.", "A separate calculation of its harmonic spectrum, by frozen waves, found no imaginary mode at its own wavevectors.", "The remaining notes are on the crystal's structure and ground state.", "The crystal's relaxation moved far from the starting structure.", "Its volume ends 6% smaller than in the measured structure from which it began."]}, "run_times": {"this_property": ["Drawing of randomly displaced supercells: 7 s on 4 vCPUs (Intel Xeon).", "r²SCAN+rVV10 single point, 40 runs: from 10 s (210 atoms, 1 k-point) to 42 s (350 atoms, 2 k-points) on 16 vCPUs, summing to 15 min.", "r²SCAN DFPT permittivity and Born charges with their ground state (70 atoms, 12 k-points, further k-points of its own for the field's response): 46 s on 16 vCPUs (Intel Xeon).", "phono3py and FourPhonon, phonon Boltzmann transport with three-phonon scattering and randomly sampled four-phonon processes, after a fit of force constants to given forces (70 atoms, 45 three-phonon q-points): 10 min on 16 vCPUs (Intel Xeon).", "Together these used 7.0 vCPU-hours."]}}